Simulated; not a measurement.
{"formula": "Na5V3F14", "space_group": "Cccm", "property": "magnetic ground state among collinear orders", "method": {"name": "r²SCAN+U (U = 1 eV on V)", "program": "dft", "known_error": "On oxides and halides with a U in our tests, it told rightly whether a magnet has a net moment or is an antiferromagnet in 158 of 184, missed measured ordered moments by 0.3 μB on average, and gave an order to 10 of 11 that really have none. Its competing phases and elements may have used any of our builds. Put on one zero, their energies agreed within 0.13 meV per atom in nine of ten, but about one magnetic run in fifty ended in another state."}, "notes": ["The moments are spins alone, and a site's is that within a sphere whose radius is about 0.4 of its atom's shortest bond.", "A label such as V3 counts that element's sites, in the structure's order.", "The crystal's structure is within 0.1 Å of space group P4/mnc.", "In our tests on five chlorides and bromides, the gap in r²SCAN with a U was up to 1.5 eV too narrow. We have tested no fluoride, whose gap may be several eV too narrow.", "With a U, an order of the d orbitals can distort a crystal far more than it really does."], "caution": "Some of these results are doubtful; see the notes after them.", "structure": {"cell": {"a": 10.284, "b": 10.331, "c": 10.342}, "sites": [["Na", "4e", 0.25, 0.25, 0], ["Na", "8g", 0.2199, 0, 0.25], ["Na", "8h", 0, 0.2786, 0.25], ["V", "4c", 0, 0, 0], ["V", "4d", 0, 0.5, 0], ["V", "4f", 0.25, 0.75, 0], ["F", "8k", 0.25, 0.25, 0.3156], ["F", "8l", 0.0789, 0.6767, 0], ["F", "8l", 0.1778, 0.9256, 0], ["F", "16m", 0.0711, 0.1141, 0.1282], ["F", "16m", 0.1125, 0.4274, 0.1283]], "relaxed_in": "r²SCAN+U (U = 1 eV on V)", "starting_structure": "a calculated one from the Materials Cloud three-dimensional crystals database, as copied in the data set Massive Atomic Diversity"}, "values": {"magnetic_order": "antiferromagnetic", "kind_of_order_is_decided_in_this_method": false, "net_moment_μB_per_formula_unit": 0.0, "site_moments_μB": {"V3": [1.52, -1.52], "V1": [1.52, -1.52], "V2": [1.52, -1.52]}, "list_of_orders": [{"order": "the ground state's order (spins opposed in none of the V2–V3 pairs at 3.64 Å, all of the V1–V3 pairs at 3.64 Å and all of the V1–V1 pairs at 5.17 Å)", "energy_meV_per_magnetic_atom": -1.7}, {"order": "spins opposed in none of the V2–V3 pairs at 3.64 Å, all of the V1–V3 pairs at 3.64 Å and half of the V1–V1 pairs at 5.17 Å", "energy_meV_per_magnetic_atom": -1.7}, {"order": "spins opposed in none of the V2–V3 pairs at 3.64 Å, all of the V1–V3 pairs at 3.64 Å and none of the V1–V1 pairs at 5.17 Å", "energy_meV_per_magnetic_atom": -1.6}, {"order": "parallel spins", "energy_meV_per_magnetic_atom": 0}, {"order": "spins opposed in all of the V2–V3 pairs at 3.64 Å, all of the V1–V3 pairs at 3.64 Å and all of the V1–V1 pairs at 5.17 Å", "energy_meV_per_magnetic_atom": 3.1}]}, "measured": ["Measured on Na5V3F14 (phase not stated): saturation moment per atom 0.0882 μB (powder, extrapolated to 0 K).", "Measured on Na5V3F14 (chiolite): saturation moment per atom 0.0882 μB (4.2 K).", "Measured on Na5V3F14 (chiolite type): saturation moment per atom 0.0882 μB."], "ground_state": {"method": "r²SCAN+U", "program": "dft", "energy_above_hull_meV_per_atom": 10}, "notes_on_the_results": {"notes": ["By their coarse meshes of k-points, the list's energies can be several meV off.", "The crystal's relaxation began in space group P4/mnc with 44 atoms in the primitive cell, and didn't keep that symmetry.", "The magnetic order is undecided, since the lowest states are too close to rank with confidence. One of them has a net moment of 2.0 μB per formula unit, and the values are for another. Spins are opposed in all of the V1–V3 pairs at 3.64 Å and in none of the V2–V3 pairs at 3.64 Å.", "This is the lowest state found from 36 collinear starts. The list's distances and energies, per V, are from rougher runs with fewer k-points, on the structure relaxed from parallel spins. With the full k-points, and relaxed only where that promised a gain, this state lies 1.7 meV per V below parallel spins. Relaxing this order promised next to no gain, so its structure is the one to which the parallel start relaxed. In the rougher runs, an opposed order at −1.7 meV per V has a gap in r²SCAN+U that is 0.26 eV wider than parallel spins'. The list leaves out further states, from −0.8 up.", "The electrons with a U may settle in several states, and this is the lowest that a search found in this cell. The orbitals with a U have less symmetry than the starting structure, and the atoms were free to follow. A run that starts from free atoms' orbitals, with high parallel spins, ends instead in a metal. That lies 19 meV per atom above the lowest state that a search of the orbitals finds, with both on a starting guess that a learned potential had relaxed and DFT hadn't."]}}